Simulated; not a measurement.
{"formula": "Mg5MnSb4", "space_group": "P3m1", "property": "infrared spectrum", "method": {"name": "r²SCAN+rVV10, from the harmonic vibrations at Γ and the Born charges, with those charges from Berry phases, and with the electronic permittivity in PBEsol+U (U = 3.9 eV on Mn)", "program": "dft", "known_error": "In our tests of r²SCAN on 200 measured infrared and Raman lines of 41 crystals, half of the frequencies were within 1.6% and nine in ten within 7%, soft ones worst, but no intensity was compared with a measurement; none of those tests was on a magnet."}, "notes": ["By symmetry, the optical modes are 9A1 + 9E, seen in both Raman and infrared spectra.", "Only a few kinds of bond are examined in naming a mode's motion, so it may also stretch others.", "The magnetic order has less symmetry than the atoms, and the modes are averaged over its domains, so any splitting that it causes is left out.", "The lines are at their harmonic, transverse frequencies. Stability away from Γ wasn't calculated. Intensities are areas, averaged over directions and for a mole of the formula as it's written. A relative one has the largest as 100. Brackets give the direction of the field that is absorbed. Only the main shares of the kinetic energy are given.", "The values leave out spin–orbit coupling.", "The remaining notes are on the crystal's structure and ground state.", "A non-collinear magnetic order, of which none was calculated, may be lower.", "Without a U, the gap in r²SCAN+rVV10 of a compound with moments on an open d shell can be several times too narrow.", "With spin–orbit coupling a gap in r²SCAN+rVV10 is usually too narrow, so it needn't be nearer the real one than the gap without.", "r²SCAN+rVV10 can choose the wrong magnetic order, or give one to a crystal that really has none."], "caution": "Some of these results are doubtful; see the notes after them.", "values": {"infrared_active_lines": 18, "strongest_line_cm-1": 128, "its_intensity_km_per_mol": 1378, "total_intensity_km_per_mol": 4486, "highest_polar_longitudinal_frequency_cm-1": 261, "lines": [{"frequency_cm-1": 38, "symmetry": "E (⊥ c)", "relative_intensity": 0, "raman_active": true, "kinetic_energy": "Sb 80%"}, {"frequency_cm-1": 55, "symmetry": "E (⊥ c)", "relative_intensity": 0, "raman_active": true, "kinetic_energy": "Sb 70%, Mg 25%"}, {"frequency_cm-1": 77, "symmetry": "E (⊥ c)", "relative_intensity": 0, "raman_active": true, "kinetic_energy": "Sb 87%"}, {"frequency_cm-1": 84, "symmetry": "A1 (∥ c)", "relative_intensity": 0, "raman_active": true, "kinetic_energy": "Sb 80%"}, {"frequency_cm-1": 102, "symmetry": "A1 (∥ c)", "relative_intensity": 0, "raman_active": true, "kinetic_energy": "Sb 92%"}, {"frequency_cm-1": 123, "symmetry": "A1 (∥ c)", "relative_intensity": 0, "raman_active": true, "kinetic_energy": "Sb 94%"}, {"frequency_cm-1": 128, "symmetry": "E (⊥ c)", "relative_intensity": 100, "raman_active": true, "kinetic_energy": "Mg 92%", "motion": "stretches Mg–Sb"}, {"frequency_cm-1": 139, "symmetry": "E (⊥ c)", "relative_intensity": 3, "raman_active": true, "kinetic_energy": "Mg 81%, Sb 17%", "motion": "stretches Mg–Sb"}, {"frequency_cm-1": 145, "symmetry": "A1 (∥ c)", "relative_intensity": 71, "raman_active": true, "kinetic_energy": "Mn 38%, Mg 37%, Sb 25%"}, {"frequency_cm-1": 167, "symmetry": "E (⊥ c)", "relative_intensity": 33, "raman_active": true, "kinetic_energy": "Mn 69%, Sb 29%", "motion": "stretches Mn–Sb"}, {"frequency_cm-1": 169, "symmetry": "A1 (∥ c)", "relative_intensity": 37, "raman_active": true, "kinetic_energy": "Mg 53%, Mn 36%"}, {"frequency_cm-1": 206, "symmetry": "A1 (∥ c)", "relative_intensity": 0, "raman_active": true, "kinetic_energy": "Mg 93%", "motion": "stretches Mg–Sb"}, {"frequency_cm-1": 233, "symmetry": "A1 (∥ c)", "relative_intensity": 0, "raman_active": true, "kinetic_energy": "Mg 97%", "motion": "stretches Mg–Sb"}, {"frequency_cm-1": 235, "symmetry": "E (⊥ c)", "relative_intensity": 55, "raman_active": true, "kinetic_energy": "Mg 84%, Sb 16%", "motion": "stretches Mg–Sb"}, {"frequency_cm-1": 245, "symmetry": "E (⊥ c)", "relative_intensity": 24, "raman_active": true, "kinetic_energy": "Mg 87%", "motion": "stretches Mg–Sb"}, {"frequency_cm-1": 253, "symmetry": "A1 (∥ c)", "relative_intensity": 1, "raman_active": true, "kinetic_energy": "Mg 92%", "motion": "stretches Mg–Sb"}, {"frequency_cm-1": 256, "symmetry": "E (⊥ c)", "relative_intensity": 0, "raman_active": true, "kinetic_energy": "Mg 92%", "motion": "stretches Mg–Sb"}, {"frequency_cm-1": 258, "symmetry": "A1 (∥ c)", "relative_intensity": 1, "raman_active": true, "kinetic_energy": "Mg 91%", "motion": "stretches Mg–Sb"}]}, "structure": {"cell": {"a": 4.518, "c": 14.376}, "sites": [["Mg", "1a", 0, 0, 0], ["Mg", "1a", 0, 0, 0.4973], ["Mg", "1b", "1/3", "2/3", 0.1856], ["Mg", "1b", "1/3", "2/3", 0.6814], ["Mg", "1c", "2/3", "1/3", 0.8667], ["Mn", "1c", "2/3", "1/3", 0.3681], ["Sb", "1a", 0, 0, 0.2998], ["Sb", "1a", 0, 0, 0.796], ["Sb", "1c", "2/3", "1/3", 0.0708], ["Sb", "1c", "2/3", "1/3", 0.5664]], "relaxed_in": "r²SCAN+rVV10", "starting_structure": "a calculated one from the Alexandria database"}, "ground_state": {"method": "r²SCAN+rVV10", "program": "dft", "energy_above_hull_meV_per_atom": 27, "magnetic_order": "antiferromagnetic"}, "notes_on_the_results": {"notes": ["Those differ slightly, which adds to the error of any difference between the runs, and can by itself fail a check.", "HSE06 gave no electronic permittivity. The response to a field didn't converge with the k-points of our usual mesh, and no finer one was run. So PBEsol stood in for HSE06, with a U of 3.9 eV on Mn. In our tests PBEsol+U's value was 8 to 34% above HSE06's in seven magnets, and 81% in one with a narrow gap, so it doesn't compare well with another crystal's in HSE06.", "The Born charges, as means over directions and each element's atoms, are 2.26 for Mg, 1.66 for Mn and −3.24 for Sb. A line's dipole needn't follow from the mean Born charges, since their principal values run from 1.52 to 3.17 for Mg.", "The remaining notes are on the crystal's structure and ground state.", "In its magnetic order, a distortion shifts atoms by up to 0.02 Å, which is averaged out in the structure that is given."]}, "run_times": {"this_property": ["r²SCAN+rVV10 finite-difference Γ-point phonons with their ground state (20 atoms, 48 k-points, spin-polarised): 17 min on 16 vCPUs (Intel Xeon).", "r²SCAN+rVV10 single point with Berry-phase polarisation, 41 runs (20 atoms, 320 k-points, spin-polarised): 61 s to 7.6 min each on 16 vCPUs, summing to 2.1 h.", "HSE06 single point (20 atoms, 15 k-points, spin-polarised): 82 s on 16 vCPUs (Intel Xeon).", "HSE06 DFPT permittivity and Born charges with their ground state (20 atoms, 15 k-points, spin-polarised): 43 min on 32 vCPUs (Intel Xeon).", "PBEsol+U single point, 4 runs (20 atoms, spin-polarised): from 22 s (15 k-points, light settings) to 40 s (25 k-points) on 4 vCPUs (Intel Xeon), summing to 2.0 min.", "PBEsol+U single point (20 atoms, 80 k-points, spin-polarised): 18 s on 16 vCPUs (Intel Xeon).", "PBEsol+U search for the lowest filling of the orbitals, 2 runs (20 atoms, 10 k-points, spin-polarised, light settings): 30 to 31 s each on 4 vCPUs (Intel Xeon).", "PBEsol+U single point with band energies, 4 runs (20 atoms, 80 k-points, spin-polarised): from 12 s (bands at 10 k-points) to 81 s (bands at 86 k-points) on 16 vCPUs, summing to 2.6 min.", "PBEsol+U DFPT permittivity and Born charges with their ground state (20 atoms, 80 k-points, spin-polarised): 27 min on 32 vCPUs (Intel Xeon).", "PBEsol+U DFPT permittivity and Born charges with their ground state (20 atoms, 360 k-points, further k-points of its own for the field's response, spin-polarised): 35 min on 16 vCPUs (Intel Xeon).", "Together these used 87 vCPU-hours."]}}